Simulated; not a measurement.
{"formula": "La2Ir4BiSb3", "space_group": "P-4m2", "property": "plasma frequency and Fermi velocity", "method": {"name": "r²SCAN", "program": "The DFT code and BoltzTraP2 26.3.1", "known_error": "In our tests on 28 metals, its plasma frequencies missed the measured ones by 13% in the median and were mostly too high, most of all in the magnets Fe and FeSn, at 1.7 and 2.6 times the measured."}, "notes": ["BoltzTraP2 interpolated the bands from 594 irreducible k-points. The sums over the Fermi surface are at 300 K, without spin–orbit coupling. The plasma frequency is Drude's, unscreened. All electrons are taken to have one mean free path λ, which isn't calculated. Correlations that make electrons heavier are left out.", "These are the figures of the magnetic order that is given, and can change much with that order.", "The remaining notes are on the crystal's structure and ground state.", "The magnetic orders were compared without spin–orbit coupling, which is strong on Ir, and can change which is lowest.", "r²SCAN can give a metal moments that are too large, or that the real one lacks, and can choose the wrong order."], "caution": "The crystal's structure or ground state is in some doubt; see the notes after the results.", "structure": {"cell": {"a": 4.584, "c": 10.646}, "sites": [["La", "2g", 0, 0.5, 0.2411], ["Ir", "1a", 0, 0, 0], ["Ir", "1b", 0.5, 0.5, 0], ["Ir", "2g", 0, 0.5, 0.6302], ["Bi", "1c", 0.5, 0.5, 0.5], ["Sb", "1d", 0, 0, 0.5], ["Sb", "2g", 0, 0.5, 0.8711]], "relaxed_in": "r²SCAN", "starting_structure": "a calculated one from the Alexandria database"}, "values": {"plasma_frequency_eV": 3.46, "rms_fermi_velocity_1e5_m_per_s": 4.26, "resistivity_times_mean_free_path_1e-16_ohm_m2": 18.6, "lowest_plasma_frequency_eV": 2.71, "highest_plasma_frequency_eV": 3.79, "resistivity_times_mean_free_path_along_best_axis_1e-16_ohm_m2": 15.9, "resistivity_times_mean_free_path_along_worst_axis_1e-16_ohm_m2": 28.4, "spin_polarisation_of_current_percent": 16}, "ground_state": {"method": "r²SCAN", "program": "dft", "energy_above_hull_meV_per_atom": 74, "magnetic_order": "ferromagnetic", "kind_of_order_is_decided_in_this_method": false}, "notes_on_the_results": {"notes": ["The plasma frequency is 3.79 eV in the ab plane and 2.71 along c, with a root mean square of 3.46.", "The resistivity times λ is 15.9 × 10⁻¹⁶ Ω m² in the ab plane and 28.4 along c, with a harmonic mean of 18.6.", "The mean plasma frequency is 2.64 eV for the majority spin and 2.24 eV for the minority spin, which add in squares. In these sums the two spins have 0.31 and 0.25 states per eV and atom, with root-mean-square velocities of 4.36 and 4.14 × 10⁵ m/s. With one relaxation time, the current's spin polarisation is 16%, in favour of the majority spin.", "The remaining notes are on the crystal's structure and ground state.", "The magnetic order is undecided, since the lowest states are too close to rank with confidence."]}, "run_times": {"this_property": ["r²SCAN single point with band energies, 7 runs (10 atoms, 512 k-points, spin-polarised): from 38 s (bands at 105 k-points) to 80 s (bands at 320 k-points) on 16 vCPUs, summing to 7.0 min.", "BoltzTraP2, band interpolation and Boltzmann transport, 4 runs (10 atoms, 14 bands): from 4 s (40 irreducible k-points) to 11 s (594 irreducible k-points) on 4 vCPUs (AMD EPYC), summing to 26 s.", "Together these used 1.9 vCPU-hours."]}}